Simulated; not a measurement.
{"formula": "PtGe3P2", "space_group": "P1", "property": "electric field gradients and quadrupole couplings", "method": {"name": "r²SCAN", "program": "dft", "known_error": "In our tests on 74 crystals, 83 quadrupole couplings of various elements lay typically 10% from the measured ones, and within 25% four times in five, though small ones can be far off."}, "notes": ["The gradients are for atoms at rest. Vzz is the tensor's principal value of largest size. A coupling is the size of eQVzz/h, for the isotope's tabulated quadrupole moment Q (Stone, IAEA, INDC(NDS)-0833, 2021). A site's number counts its element's sites in the structure's order.", "Spin–orbit coupling is left out, which can move the gradients at and beside Pt. In our tests it moved some heavy elements' by next to nothing, and Bi's in Bi₂Se₃ by over half."], "caution": "Some of these results are doubtful; see the notes after them.", "values": {"sites": {"Pt1": {"Vzz_1e21_V_per_m2": null}, "Pt2": {"Vzz_1e21_V_per_m2": null}, "Ge1": {"Vzz_1e21_V_per_m2": -9.59, "asymmetry": 0.27, "Vzz_axis": "towards a neighbouring Pt", "isotope": "73Ge", "quadrupole_coupling_size_MHz": 45.5, "highest_NQR_line_MHz": 7.53}, "Ge2": {"Vzz_1e21_V_per_m2": 6.41, "asymmetry": 0.48, "Vzz_axis": "at 15° to its shortest bond (to P)", "isotope": "73Ge", "quadrupole_coupling_size_MHz": 30.4, "highest_NQR_line_MHz": 4.97}, "Ge3": {"Vzz_1e21_V_per_m2": -8.61, "asymmetry": 0.36, "Vzz_axis": "towards a neighbouring Pt", "isotope": "73Ge", "quadrupole_coupling_size_MHz": 40.8, "highest_NQR_line_MHz": 6.73}, "Ge4": {"Vzz_1e21_V_per_m2": -9.86, "asymmetry": 0.53, "Vzz_axis": "at 87° to its shortest bond (to P)", "isotope": "73Ge", "quadrupole_coupling_size_MHz": 46.7, "highest_NQR_line_MHz": 7.61}, "Ge5": {"Vzz_1e21_V_per_m2": -8.27, "asymmetry": 0.29, "Vzz_axis": "towards a neighbouring Pt", "isotope": "73Ge", "quadrupole_coupling_size_MHz": 39.2, "highest_NQR_line_MHz": 6.48}, "Ge6": {"Vzz_1e21_V_per_m2": -2.06, "asymmetry": 0.42, "Vzz_axis": "at 79° to its shortest bond (to Ge)", "isotope": "73Ge", "quadrupole_coupling_size_MHz": 9.78, "highest_NQR_line_MHz": 1.61}, "P1": {"Vzz_1e21_V_per_m2": 1.41, "asymmetry": 0.78}, "P2": {"Vzz_1e21_V_per_m2": 1.24, "asymmetry": 0.87}, "P3": {"Vzz_1e21_V_per_m2": -1.92, "asymmetry": 0.78}, "P4": {"Vzz_1e21_V_per_m2": -1.23, "asymmetry": 0.52}}}, "structure": {"cell": {"a": 5.017, "b": 5.652, "c": 8.308, "alpha": 91.63, "beta": 93.28, "gamma": 108.49}, "sites": [["Pt", "1a", 0, 0, 0], ["Pt", "1a", 0.1477, 0.2831, 0.4434], ["Ge", "1a", 0.2032, 0.7261, 0.8415], ["Ge", "1a", 0.3245, 0.0293, 0.2495], ["Ge", "1a", 0.5024, 0.2961, 0.6769], ["Ge", "1a", 0.7044, 0.6121, 0.1135], ["Ge", "1a", 0.8173, 0.8826, 0.5189], ["Ge", "1a", 0.8197, 0.2447, 0.1978], ["P", "1a", 0.3332, 0.3879, 0.9247], ["P", "1a", 0.4353, 0.6684, 0.3334], ["P", "1a", 0.6516, 0.968, 0.7687], ["P", "1a", 0.9486, 0.5424, 0.6035]], "relaxed_in": "r²SCAN", "starting_structure": "a calculated one from the Alexandria database"}, "ground_state": {"method": "r²SCAN", "program": "dft", "energy_above_hull_meV_per_atom": 81, "magnetic_order": "none"}, "notes_on_the_results": {"notes": ["In 10²¹ V/m², Vzz comes out as +7.16 (asymmetry 0.96) at Pt1 and −5.02 (asymmetry 0.32) at Pt2. That isn't given as a value, since it's what is left of large parts that cancel, on which our codes have disagreed.", "By Löwdin's projections, Ge1's p orbital along the axis of Vzz holds 1.02 electrons, and the two across it 0.78 each on average; Ge3's p orbital along the axis of Vzz holds 1.03 electrons, and the two across it 0.77 each on average; Ge4's p orbital along the axis of Vzz holds 0.99 electrons, and the two across it 0.81 each on average. These counts move charge from anions to cations, so they compare only between sites with like neighbours, and to about 0.03 electron. In our tests such counts followed large changes of a gradient, but not always those of about 10%.", "Where the asymmetry is near 1, Vzz's sign and axis say little.", "The remaining notes are on the crystal's structure and ground state.", "In r²SCAN, a gap as narrow as this crystal's is often half the real one, or less."]}, "run_times": {"this_property": ["r²SCAN single point with electric field gradients (12 atoms, 180 k-points): 13 s on 16 vCPUs (AMD EPYC).", "r²SCAN single point (12 atoms, 180 k-points): 23 s on 16 vCPUs (AMD EPYC).", "Together these used 9.6 vCPU-minutes."]}}